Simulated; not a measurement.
{"formula": "CePt2AlSi", "space_group": "P4/nmm", "property": "Bader charges", "method": {"name": "r²SCAN, with Bader's analysis of the density", "program": "our DFT code", "known_error": "In our tests on over 100 crystals, our DFT code's and VASP's mean charges of an element differed by 0.01 e in the median, and by about 0.3 e at most, in perchlorates, where our DFT code's match a calculation with all the electrons."}, "notes": ["Sites are numbered by element in the order of the structure's list, and are given only where an element's atoms differ by 0.05 e or more.", "A Bader charge is not an oxidation state: in a salt it's usually smaller, and in an alloy it also counts how the atoms share the space.", "Our own script averages the atoms' charges, and gives any maximum of the density on a bond between two like atoms of a non-metal or metalloid to those atoms.", "Electrons between the atoms, as in an electride, count as an atom's unless the density has a maximum there.", "The values leave out spin–orbit coupling.", "The remaining notes are on the crystal's structure and ground state.", "r²SCAN leaves the 4f electron of trivalent Ce at the Fermi level, which can make an insulator a metal. A partly filled 4f shell has several states in r²SCAN, and a calculation can end in one that is up to 0.1 eV per atom above the lowest.", "r²SCAN can give a metal moments that are too large, or that the real one lacks, and can choose the wrong order."], "values": {"mean_charges_e": {"Ce": 1.63, "Pt": -2.14, "Al": 1.8, "Si": 0.85}, "charges_of_unlike_sites_e": {"Pt1": -1.25, "Pt2": -3.03}, "mean_basin_volumes_Å3": {"Ce": 19.6, "Pt": 26.6, "Al": 7.3, "Si": 11.9}}, "structure": {"origin_choice": 2, "cell": {"a": 4.254, "c": 10.161}, "sites": [["Ce", "2c", 0.25, 0.25, 0.2476], ["Pt", "2a", 0.75, 0.25, 0], ["Pt", "2c", 0.25, 0.25, 0.6391], ["Al", "2b", 0.75, 0.25, 0.5], ["Si", "2c", 0.25, 0.25, 0.8737]], "relaxed_in": "r²SCAN", "starting_structure": "a calculated one from the Open Quantum Materials Database"}, "ground_state": {"method": "r²SCAN", "program": "our DFT code", "energy_above_hull_meV_per_atom": 0, "magnetic_order": "antiferromagnetic"}, "run_times": {"this_property": ["Our DFT code, r²SCAN single point with Bader charges (20 atoms, 256 k-points, spin-polarised): 4.5 min on 16 vCPUs (Intel Xeon)."]}}